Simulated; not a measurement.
{"formula": "Mg4Ni3Cu", "space_group": "P4/mmm", "property": "electric field gradients and quadrupole couplings", "method": {"name": "r²SCAN", "program": "our DFT code", "known_error": "In our tests on 74 crystals, none a known magnet or with a U, 83 quadrupole couplings lay typically 10% from the measured ones, but small ones can be far off, and in four salts with nearly degenerate d orbitals Fe's Mössbauer splittings were mostly 1.6 to 3 times too large."}, "notes": ["The gradients are for atoms at rest. Vzz is the tensor's principal value of largest size. A coupling is the size of eQVzz/h, for the isotope's tabulated quadrupole moment Q (Stone, IAEA, INDC(NDS)-0833, 2021). A site's number counts its element's sites in the structure's order.", "The gradients are those of the magnetic state, whose order, uneven filling of the orbitals or slight distortion can give a site a gradient or an asymmetry that the structure's symmetry forbids. Where it makes a site's atoms differ, the largest is given. An NQR line leaves out the hyperfine field of that order, which would split it."], "caution": "Some of these results are doubtful; see the notes after them.", "values": {"sites": {"Mg": {"Vzz_1e21_V_per_m2": -0.21, "asymmetry": 0.82, "isotope": "25Mg", "quadrupole_coupling_size_MHz": 0.995, "highest_NQR_line_MHz": 0.271}, "Ni1": {"Vzz_1e21_V_per_m2": 0.04, "asymmetry": 0.0, "isotope": "61Ni", "quadrupole_coupling_size_MHz": 0.161, "highest_NQR_line_MHz": 0.08}, "Ni2": {"Vzz_1e21_V_per_m2": null}, "Ni3": {"Vzz_1e21_V_per_m2": -0.35, "asymmetry": 0.0, "isotope": "61Ni", "quadrupole_coupling_size_MHz": 1.37, "highest_NQR_line_MHz": 0.683}, "Cu": {"Vzz_1e21_V_per_m2": 0.29, "asymmetry": 0.0, "Vzz_axis": "along c", "isotope": "63Cu", "quadrupole_coupling_size_MHz": 1.56, "highest_NQR_line_MHz": 0.779}}}, "structure": {"cell": {"a": 4.315, "c": 6.057}, "sites": [["Mg", "4i", 0, 0.5, 0.2462], ["Ni", "1a", 0, 0, 0], ["Ni", "1b", 0, 0, 0.5], ["Ni", "1c", 0.5, 0.5, 0], ["Cu", "1d", 0.5, 0.5, 0.5]], "relaxed_in": "r²SCAN", "starting_structure": "a calculated one from the Alexandria database"}, "ground_state": {"method": "r²SCAN", "program": "our DFT code", "energy_above_hull_meV_per_atom": 64, "magnetic_order": "ferromagnetic"}, "notes_on_the_results": {"notes": ["In 10²¹ V/m², Vzz comes out as +0.28 (asymmetry 0.00) at Ni2. That isn't given as a value, since it changes much with the k-points.", "At Cu, a coarser mesh of k-points changes the gradient by 23%.", "By Löwdin's projections, Cu's d orbitals hold 9.86 electrons, and dxy + dx²−y² − (dxz + dyz)/2 − dz² is 0.00, with z along the axis of Vzz. These counts move charge from anions to cations, so they compare only between sites with like neighbours, and to about 0.03 electron. A positive imbalance makes Vzz more positive, but uneven p orbitals, which aren't counted, often outweigh it.", "The gradient at Ni1 and Ni3 is less sure than the known error says. In our repeats of gradients over 0.3 × 10²¹ V/m² that passed our other checks, our DFT code's and VASP's sizes differed by over a quarter at 17 of 48 sites of Ni and 12 of 44 of Ir, against 4% of all others.", "At Mg, Ni1 and Ni3, a coarser mesh of k-points may change the gradient by up to a quarter, or by 0.04 × 10²¹ V/m² where it is small.", "Where the asymmetry is near 1, Vzz's sign and axis say little.", "The remaining notes are on the crystal's structure and ground state.", "DFT often gives a metal weak moments that the real one lacks, so this one's may not be real."]}, "run_times": {"this_property": ["Our DFT code, r²SCAN single point with electric field gradients, 2 runs (8 atoms, spin-polarised): 55 s (1,694 k-points) and 72 s (3,528 k-points) on 16 vCPUs (Intel Xeon).", "Our DFT code, r²SCAN single point (8 atoms, 768 k-points, spin-polarised): 50 s on 4 vCPUs (AMD EPYC).", "Together these used 37 vCPU-minutes."]}}